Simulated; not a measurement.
{"formula": "RhSn", "space_group": "P2_13", "property": "surface energy and work function", "of": {"face": "(1 1 1)", "terminations": ["half a plane of Sn, with Rh at 0.26 Å beneath it as cut", "half a plane of Sn, with 3 Rh at 1.00 Å beneath it as cut"]}, "method": {"name": "r²SCAN on a slab", "program": "dft", "known_error": "In our r²SCAN tests, work functions were 0.2 eV too low on average and up to 0.7 (37 faces of 16 crystals), and five elements' mean surface energies within 21% of measurement; compounds' are untested."}, "notes": ["The surface stress is rough: in our test on one face of a metal, it went from 0.8 to 1.9 N/m with the mesh and the thickness.", "The cut leaves half of one plane on each side, and a face that ends in a whole plane can have very different values.", "The cut breaks 27.2 Rh–Sn (2.69 to 2.84 Å), 13.0 Rh–Rh (3.17 Å) and 13.0 Sn–Sn (3.20 Å) bonds per nm², for the two new faces together.", "The slab's two sides differ, so its energy and stress are their means, and any pair of numbers is in the order of the terminations.", "The slab is bare and stoichiometric. A learned potential (PET-OMat) chose its cut and starting positions, from which r²SCAN relaxed it, with its middle held. A reconstruction may have been missed, and no other thickness was tried.", "The values leave out spin–orbit coupling.", "The remaining notes are on the crystal's structure and ground state.", "A real form can lie above another if it is made at high pressure or temperature. DFT can also misrank two forms, as r²SCAN puts rutile above anatase, and hcp Co above bcc."], "caution": "The crystal's structure or ground state is in some doubt; see the notes after the results.", "structure": {"cell": {"a": 5.154}, "sites": [["Rh", "4a", 0.1055, 0.1055, 0.1055], ["Sn", "4a", 0.4101, 0.4101, 0.4101]], "relaxed_in": "r²SCAN", "starting_structure": "a measured one from the Crystallography Open Database", "slab": {"atoms": 64, "thickness_A": 11.9, "surface_cell": {"a": 7.29, "b": 12.62, "gamma": 90.0}}}, "values": {"mean_surface_energy_J_per_m2": 1.35, "work_function_eV": [4.44, 4.59], "mean_tensile_surface_stress_averaged_over_directions_N_per_m": 1.3, "outer_atoms_move_out_from_slab_middle_A": [{"Sn": 0.11}, {"Sn": -0.04}]}, "ground_state": {"method": "r²SCAN", "program": "dft", "energy_above_hull_meV_per_atom": 27, "magnetic_order": "none"}, "notes_on_the_results": {"notes": ["Another cut of this face gives 1.31 J/m², as the mean of its two sides.", "The remaining notes are on the crystal's structure and ground state.", "The crystal lies 27 meV per atom above another structure of this formula, one built by analogy with a form of RhGe, in space group Pnma."]}, "run_times": {"this_property": ["The learned potential PET-OMat, screening and relaxations of candidate slabs, 3 runs (at most 112 atoms): from 30 s (1 face) to 86 s (8 faces) on 16 vCPUs (Intel Xeon), summing to 2.7 min.", "r²SCAN relaxation in a fixed cell, 4 runs (cell with vacuum): from 1.9 min (24 atoms, 49 k-points, 4 steps) to 32 min (64 atoms, 15 k-points, 5 steps) on 16 vCPUs, summing to 41 min.", "r²SCAN single point, 5 runs: from 33 s (32 atoms, 64 k-points, cell with vacuum) to 13 min (64 atoms, 40 k-points, cell with vacuum) on 16 vCPUs (AMD EPYC), summing to 18 min.", "r²SCAN single point, 3 runs (8 atoms): from 73 s (1,573 k-points) to 3.4 min (1,408 k-points) on 4 vCPUs (AMD EPYC), summing to 6.8 min.", "Together these used 17 vCPU-hours.", "These runs were for 4 cuts of its faces together."]}}